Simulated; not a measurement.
{"formula": "Ba2B2O5", "space_group": "P2_1/c", "property": "effective masses", "method": {"name": "r²SCAN without spin–orbit coupling or phonons, as the bare bands' conductivity masses, averaged over each edge's carriers at 300 K", "program": "The DFT code and BoltzTraP2 26.3.1", "known_error": "We have no test on bands as narrow as its holes', whose masses depend strongly on the functional, and whose real carriers often hop as small polarons, while in our tests the electrons' masses of 12 semiconductors were 8% off HSE06's."}, "notes": ["A carrier's mass is the harmonic mean over directions.", "The distance to the next band is the least at one k-point, among the states within 0.1 eV of the edge.", "Coordinates of k are in the reciprocal axes of the conventional cell.", "The remaining notes are on the crystal's structure and ground state.", "The gap in r²SCAN is typically 20 to 30% too narrow, by our tests."], "structure": {"cell": {"a": 10.67, "b": 4.251, "c": 13.24, "beta": 105.13}, "sites": [["Ba", "4e", 0.078, 0.224, 0.4101], ["Ba", "4e", 0.4011, 0.7456, 0.8616], ["B", "4e", 0.2035, 0.1775, 0.185], ["B", "4e", 0.3232, 0.6628, 0.5706], ["O", "4e", 0.0864, 0.216, 0.1154], ["O", "4e", 0.2235, 0.7201, 0.4854], ["O", "4e", 0.2328, 0.2287, 0.7868], ["O", "4e", 0.3086, 0.0178, 0.1578], ["O", "4e", 0.4474, 0.7447, 0.0778]], "relaxed_in": "r²SCAN", "starting_structure": "a calculated one from the Materials Project"}, "values": {"electron_mass_mₑ": 0.59, "electron_masses_by_direction_mₑ": {"at 5° from the normal to the ab plane": 0.53, "along b": 0.59, "at 5° from a": 0.66}, "electron_density_of_states_mass_mₑ": 0.57, "effective_density_of_conduction_states_at_300_K_per_cm3": 1.1e+19, "conduction_bottom_at": "Γ", "distance_to_the_next_conduction_band_eV": 0.54, "hole_mass_mₑ": 10, "hole_masses_by_direction_mₑ": {"normal to the ab plane": 6.5, "along b": 14, "along a": 16}, "hole_density_of_states_mass_mₑ": 12, "effective_density_of_valence_states_at_300_K_per_cm3": 1e+21, "valence_top_at": "zone-boundary point k = (0.5, 0, 0)", "distance_to_the_next_valence_band_eV": 0.0}, "ground_state": {"method": "r²SCAN", "program": "dft", "energy_above_hull_meV_per_atom": 11, "magnetic_order": "none"}, "notes_on_the_results": {"notes": ["The remaining notes are on the crystal's structure and ground state.", "Another structure of this formula, one from the Materials Project in space group P2_1/c too but with its atoms arranged differently, lies 7 meV per atom below the crystal."]}, "run_times": {"this_property": ["r²SCAN single point with band energies, 6 runs (36 atoms, 18 k-points): from 10 s (bands at 12 k-points) to 53 s (bands at 221 k-points) on 16 vCPUs (AMD EPYC), summing to 3.7 min.", "BoltzTraP2, band interpolation and Boltzmann transport (36 atoms, 10 bands, 483 irreducible k-points): 16 s on 4 vCPUs (Intel Xeon).", "Together these used 61 vCPU-minutes."]}}